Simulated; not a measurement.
{"formula": "Zn3Se2S", "space_group": "Cc", "property": "point defect", "of": {"defect": "S on Zn's site", "site": ["Zn", "4a", 0.0186, 0.4165, 0.0135]}, "method": {"name": "HSE06 supercell at one k-point, with the atoms held where r²SCAN left them after a search in PBEsol, and corrected for its size", "program": "VASP 6.6.1, with our DFT code for the band gap and the permittivities, and pydefect 0.10.1 for the correction"}, "notes": ["Charges from +4 to −2 were calculated, in a supercell of 48 atoms whose images lie 10.4 Å apart. There, at one mean-value k-point, away from Γ, VASP relaxed 25 defect structures with PBEsol, and then, with r²SCAN, the best at each charge that the defect held. A relaxation stops, often at its first step in the second functional, once it is predicted to gain under 4 meV more in the first or 8 meV in the second, and that gain is counted. One that runs out of steps may have up to 50 meV left. The size correction (after Kumagai and Oba) uses a static permittivity of 9.2. Of three sites it is on the one that is lowest at a charge of +4, by 0.03 and 0.23 eV in PBEsol. Its other charges were started only there, and on another site its levels may differ.", "Only the nearest neighbours are listed, so longer bonds may be left out.", "The remaining notes are on the crystal's structure and ground state.", "The gap in r²SCAN is typically 20 to 30% too narrow, by our tests."], "caution": "Some of these results are doubtful; see the notes after them.", "structure": {"cell": {"a": 6.825, "b": 11.823, "c": 6.822, "beta": 109.44}, "sites": [["Zn", "4a", 0, 0.0775, 0], ["Zn", "4a", 0.0034, 0.2432, 0.513], ["Zn", "4a", 0.0186, 0.4165, 0.0135], ["Se", "4a", 0.3817, 0.084, 0.1335], ["Se", "4a", 0.3826, 0.2521, 0.6334], ["S", "4a", 0.3823, 0.4187, 0.1342]], "relaxed_in": "r²SCAN", "starting_structure": "a calculated one from the Alexandria database"}, "values": {"host_band_gap_eV": 2.67, "stable_charges": [2, 1, 0, -1, -2], "transition_levels": [{"charges": "+2/+1", "above_valence_band_eV": 0.09, "below_conduction_band_eV": 2.58}, {"charges": "+1/0", "above_valence_band_eV": 0.49, "below_conduction_band_eV": 2.18}, {"charges": "0/-1", "above_valence_band_eV": 1.67, "below_conduction_band_eV": 1.0}, {"charges": "-1/-2", "above_valence_band_eV": 1.84, "below_conduction_band_eV": 0.84}]}, "ground_state": {"method": "r²SCAN", "program": "our DFT code", "energy_above_hull_meV_per_atom": 5, "magnetic_order": "none"}, "notes_on_the_results": {"notes": ["VASP then ran HSE06 on five of the defect's structures and on the perfect cell, with the atoms held. Those are the states that were stable in r²SCAN or might become so, and the hybrid hasn't tested any other charge. The valence-band top is the perfect cell's highest level, moved by r²SCAN's step from its k-point to the true top, and the gap of 2.7 eV is HSE06's by our DFT code.", "As the Fermi level rises through the gap, the defect's charge goes from +2 to +1, then 0, then −1, then −2. (+2/+1) lies 0.09 eV above the valence-band top and 2.58 eV below the conduction-band bottom. (+1/0) lies 0.49 eV above the valence-band top and 2.18 eV below the conduction-band bottom. (0/−1) lies 1.67 eV above the valence-band top and 1.00 eV below the conduction-band bottom. (−1/−2) lies 1.84 eV above the valence-band top and 0.84 eV below the conduction-band bottom.", "Counting from the valence-band top, the study from r²SCAN's energies, in the same gap, has (+2/+1) at 0.10 eV; (+1/0) at 0.53 eV; (0/−1) at 1.59 eV; (−1/−2) at 1.85 eV.", "At a charge of +2, it has 3 Se at 2.37 to 2.42 Å and 1 S at 2.71 Å, where Zn had 1 S at 2.34 Å and 3 Se at 2.45 Å. At a charge of +1, with one unpaired electron and 77% of the atoms' spin on two S and two Se, it has 3 Se at 2.36 to 2.50 Å, where Zn had 1 S at 2.34 Å and 3 Se at 2.45 Å (of which 1 S is now 3.02 Å away), and lies 0.5 Å off the site. At a charge of 0, it has 3 Se at 2.39 to 2.50 Å, where Zn had 1 S at 2.34 Å and 3 Se at 2.45 Å (of which 1 S is now 3.25 Å away), and lies 0.9 Å off the site. At a charge of −1, with one unpaired electron and 49% of the atoms' spin on one S, it has 1 S at 2.10 Å and 1 Zn at 2.47 Å, where Zn had 1 S at 2.34 Å and 3 Se at 2.45 Å (of which 3 Se are now 2.90 to 3.42 Å away), and lies 1.3 Å off the site, and one S atom has moved 0.8 Å away from the defect's site. At a charge of −2, it has 1 S at 2.11 Å and 1 Zn at 2.28 Å, where Zn had 1 S at 2.34 Å and 3 Se at 2.45 Å (of which 3 Se are now 2.89 to 3.50 Å away), and lies 1.5 Å off the site, and one S atom has moved 1.0 Å away from the defect's site.", "That near the valence-band top, and at so high a charge, (+2/+1) may not lie in the gap at all, given the error of the correction for the cell's size.", "The charge −1 is stable by only 0.09 eV, which is within this method's error, so it may not be stable at all. HSE06 often makes so wide a gap too narrow, by a few tenths of an eV or, in the widest, by over 2 eV, so levels may lie further from one edge or both than is given, and one just inside the true gap may be missed."], "on_the_method": {"known_error": "This sort of defect wasn't checked systematically, but donors' levels deeper than 0.1 eV were 0.3 eV from measured ones on average, and anion vacancies' 0.5 eV."}}, "run_times": {"this_property": ["Our DFT code, r²SCAN single point (12 atoms, 36 k-points): 8 s on 4 vCPUs (AMD EPYC 9R45).", "Our DFT code, HSE06 single point with band energies (12 atoms, 36 k-points, bands at 1 k-point): 87 s on 16 vCPUs (AMD EPYC).", "Our DFT code, r²SCAN single point with band energies (12 atoms, 80 k-points, bands at 4 k-points): 19 s on 4 vCPUs (Intel Xeon).", "Our DFT code, r²SCAN DFPT Γ-point phonons, permittivity and Born charges with their ground state (12 atoms, 4×4×4 k-mesh, 6×6×6 k-mesh for the density and further k-points of its own for the field's response): 2.6 min on 16 vCPUs (AMD EPYC).", "pydefect, finite-size charge corrections, 28 runs: 2 to 3 s each on 4 vCPUs, summing to 70 s.", "Its runs, timed or not, include those on the perfect crystal, and the semilocal search for the defect's structures."]}}